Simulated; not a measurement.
{"formula": "Sr4Al6MoO16", "space_group": "I-4m2", "property": "electric field gradients and quadrupole couplings", "method": {"name": "r²SCAN", "program": "dft", "known_error": "In our tests on 74 crystals, 83 quadrupole couplings of various elements lay typically 10% from the measured ones, and within 25% four times in five, though small ones can be far off."}, "notes": ["The gradients are for atoms at rest. Vzz is the tensor's principal value of largest size. A coupling is the size of eQVzz/h, for the isotope's tabulated quadrupole moment Q (Stone, IAEA, INDC(NDS)-0833, 2021). A site's number counts its element's sites in the structure's order.", "The remaining notes are on the crystal's structure and ground state.", "In a wide-gap oxide of Ti, V, Nb, Ta, Mo or W, the gap in r²SCAN is typically 0 to 15% below the measured edge of absorption, by our tests."], "caution": "Some of these results are doubtful; see the notes after them.", "structure": {"cell": {"a": 9.409, "c": 9.595}, "sites": [["Sr", "8g", 0.2416, 0.2416, 0], ["Al", "2a", 0, 0, 0], ["Al", "2b", 0, 0, 0.5], ["Al", "8i", 0.2481, 0, 0.254], ["Mo", "2c", 0, 0.5, 0.25], ["O", "8h", 0.3388, 0.8388, 0.25], ["O", "8i", 0.1536, 0, 0.0988], ["O", "8i", 0.1641, 0, 0.4155], ["O", "8i", 0.347, 0, 0.858]], "relaxed_in": "r²SCAN", "starting_structure": "a calculated one from the Materials Project"}, "values": {"sites": {"Sr": {"Vzz_1e21_V_per_m2": 10.6, "asymmetry": 0.1, "isotope": "87Sr", "quadrupole_coupling_size_MHz": 77.9, "highest_NQR_line_MHz": 13.0}, "Al1": {"Vzz_1e21_V_per_m2": 0.28, "asymmetry": 0.0, "Vzz_axis": "along c", "isotope": "27Al", "quadrupole_coupling_size_MHz": 0.975, "highest_NQR_line_MHz": 0.293}, "Al2": {"Vzz_1e21_V_per_m2": 2.4, "asymmetry": 0.0, "Vzz_axis": "along c", "isotope": "27Al", "quadrupole_coupling_size_MHz": 8.5, "highest_NQR_line_MHz": 2.55}, "Al3": {"Vzz_1e21_V_per_m2": 1.83, "asymmetry": 0.11, "Vzz_axis": "at right angles to c", "isotope": "27Al", "quadrupole_coupling_size_MHz": 6.49, "highest_NQR_line_MHz": 1.94}, "Mo": {"Vzz_1e21_V_per_m2": -2.53, "asymmetry": 0.0, "isotope": "95Mo", "quadrupole_coupling_size_MHz": 1.35, "highest_NQR_line_MHz": 0.404}, "O1": {"Vzz_1e21_V_per_m2": -2.05, "asymmetry": 0.96, "isotope": "17O", "quadrupole_coupling_size_MHz": 1.27, "highest_NQR_line_MHz": 0.338}, "O2": {"Vzz_1e21_V_per_m2": 2.86, "asymmetry": 0.05, "isotope": "17O", "quadrupole_coupling_size_MHz": 1.77, "highest_NQR_line_MHz": 0.531}, "O3": {"Vzz_1e21_V_per_m2": -2.34, "asymmetry": 0.5, "isotope": "17O", "quadrupole_coupling_size_MHz": 1.45, "highest_NQR_line_MHz": 0.417}, "O4": {"Vzz_1e21_V_per_m2": -1.27, "asymmetry": 0.63, "isotope": "17O", "quadrupole_coupling_size_MHz": 0.789, "highest_NQR_line_MHz": 0.222}}}, "ground_state": {"method": "r²SCAN", "program": "dft", "energy_above_hull_meV_per_atom": 9, "magnetic_order": "none"}, "notes_on_the_results": {"notes": ["By Löwdin's projections, Al1's p orbital along the axis of Vzz holds 0.38 electrons, and the two across it 0.42 each on average; Al2's p orbital along the axis of Vzz holds 0.36 electrons, and the two across it 0.42 each on average; Al3's p orbital along the axis of Vzz holds 0.37 electrons, and the two across it 0.42 each on average. These counts move charge from anions to cations, so they compare only between sites with like neighbours, and to about 0.03 electron. In our tests an imbalance of under 0.2 electron followed the gradient poorly.", "Where the asymmetry is near 1, Vzz's sign and axis say little."]}, "run_times": {"this_property": ["r²SCAN single point with electric field gradients (27 atoms, 5×5×5 k-mesh): 35 s on 4 vCPUs (AMD EPYC).", "r²SCAN single point (27 atoms, 5×5×5 k-mesh): 38 s on 4 vCPUs (AMD EPYC).", "Together these used 4.9 vCPU-minutes."]}}